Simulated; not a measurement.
{"formula": "Y2NiTiO6", "space_group": "P2_1/c", "property": "phonon spectrum", "method": {"name": "harmonic phonons by finite displacements in r²SCAN+U", "program": "The DFT code for the forces and phonopy 4.13 for the interpolation, with our own scripts for the force constants and sums", "known_error": "In our tests of r²SCAN on magnetic insulators, mostly with a U, the highest optical frequency at Γ, without any longitudinal shift, was typically 1% from the measured one and at worst 35% (17 crystals), and the entropy, which lacks the spins' part, up to 22% too low (4)."}, "notes": ["The force constants are from frozen waves at 8 distinct wavevectors, on a superlattice that is at least 10 Å across.", "The LO–TO splitting is from Born charges and ε∞ found by perturbation theory with PBEsol+U, on the crystal as relaxed in PBEsol+U, with a U of 6.2 eV on Ni, so the longitudinal modes and the highest frequency are less sure than the rest.", "The sums over the modes are given whether or not the crystal survives to each temperature, and leave out anharmonicity, thermal expansion and the spins' part.", "An instability between the calculated wavevectors could be missed, as could a weak one to a uniform strain.", "The Debye temperature is that of a Debye spectrum with the same mean frequency, and can lie far from the usual one, which rests on the sound waves.", "The dispersion's lines are in the reciprocal axes of the conventional cell, and run from Γ up to the wave that doubles the primitive cell. A point with * is interpolated, which is least sure for the lowest branches, and can make a real mode imaginary. At ζ = 0 the longitudinal modes have their shift for that direction.", "Wavevectors q are in the reciprocal axes of the conventional cell.", "The remaining notes are on the crystal's structure and ground state.", "In our tests on oxides of divalent Mn or Ni, the gap in r²SCAN with a U was mostly too narrow, by up to 1.8 eV.", "r²SCAN+U can choose the wrong magnetic order, or give one to a crystal that really has none."], "structure": {"cell": {"a": 5.277, "b": 5.607, "c": 9.194, "beta": 124.26}, "sites": [["Y", "4e", 0.2286, 0.0702, 0.7481], ["Ni", "2a", 0, 0, 0], ["Ti", "2d", 0.5, 0, 0.5], ["O", "4e", 0.1441, 0.1868, 0.4451], ["O", "4e", 0.256, 0.7047, 0.4388], ["O", "4e", 0.3707, 0.0422, 0.2562]], "relaxed_in": "r²SCAN+U (U = 2.4 eV on Ni and 1.4 eV on Ti)", "starting_structure": "a calculated one from the Alexandria database"}, "values": {"has_imaginary_modes": false, "highest_frequency_cm-1": 701, "optical_frequencies_at_gamma_cm-1": [97, 123, 137, 140, 148, 160, 167, 174, 174, 179, 180, 194, 202, 216, 217, 239, 252, 260, 263, 267, 275, 294, 300, 312, 313, 317, 340, 340, 349, 351, 356, 373, 373, 393, 402, 405, 414, 425, 448, 456, 471, 477, 482, 495, 495, 499, 509, 522, 523, 529, 532, 552, 555, 576, 628, 690, 699], "frequencies_at_zone_boundary_cm-1": {"q = (0, 0, 1/2)": [78, 78, 92, 92, 118, 118, 143, 143, 160, 160, 173, 173, 185, 185, 198, 198, 230, 230, 246, 246, 260, 260, 265, 265, 293, 293, 308, 308, 337, 337, 340, 340, 363, 363, 389, 389, 400, 400, 409, 409, 453, 453, 477, 477, 485, 485, 495, 495, 516, 516, 521, 521, 541, 541, 549, 549, 669, 669, 697, 697], "q = (0, 1/2, 1/2)": [87, 87, 103, 103, 112, 112, 139, 139, 144, 144, 174, 174, 216, 216, 220, 220, 231, 231, 251, 251, 251, 251, 261, 261, 270, 270, 315, 315, 321, 321, 346, 346, 349, 349, 395, 395, 403, 403, 425, 425, 430, 430, 468, 468, 486, 486, 492, 492, 516, 516, 528, 528, 544, 544, 552, 552, 686, 686, 698, 698], "q = (1/2, 1/2, 1/2)": [90, 90, 97, 97, 125, 125, 139, 139, 140, 140, 170, 170, 198, 198, 204, 204, 204, 204, 241, 241, 252, 252, 272, 272, 284, 284, 308, 308, 334, 334, 337, 337, 368, 368, 401, 401, 408, 408, 438, 438, 439, 439, 446, 446, 480, 480, 481, 481, 525, 525, 534, 534, 547, 547, 591, 591, 632, 632, 692, 692], "q = (1/2, 0, 0)": [91, 96, 111, 119, 120, 120, 125, 134, 138, 139, 144, 164, 201, 215, 221, 225, 225, 228, 239, 242, 244, 258, 269, 272, 278, 286, 297, 312, 315, 322, 351, 352, 359, 363, 365, 383, 398, 405, 423, 424, 428, 439, 460, 463, 470, 490, 492, 492, 501, 507, 514, 536, 546, 551, 566, 587, 667, 687, 700, 701], "q = (0, 1/2, 0)": [95, 95, 103, 103, 130, 130, 139, 139, 162, 162, 168, 168, 170, 170, 220, 220, 226, 226, 238, 238, 254, 254, 258, 258, 297, 297, 316, 316, 321, 321, 341, 341, 363, 363, 387, 387, 409, 409, 423, 423, 441, 441, 460, 460, 484, 484, 494, 494, 515, 515, 528, 528, 555, 555, 559, 559, 673, 673, 695, 695], "q = (1/2, 0, 1/2)": [98, 98, 107, 107, 112, 112, 128, 128, 142, 142, 179, 179, 190, 190, 213, 213, 228, 228, 234, 234, 257, 257, 266, 266, 295, 295, 302, 302, 319, 319, 358, 358, 371, 371, 376, 376, 393, 393, 416, 416, 452, 452, 453, 453, 475, 475, 488, 488, 510, 510, 524, 524, 559, 559, 574, 574, 667, 667, 699, 699], "q = (1/2, 1/2, 0)": [99, 99, 108, 108, 120, 120, 124, 124, 151, 151, 166, 166, 195, 195, 198, 198, 229, 229, 240, 240, 249, 249, 266, 266, 292, 292, 304, 304, 326, 326, 353, 353, 367, 367, 392, 392, 414, 414, 432, 432, 433, 433, 445, 445, 479, 479, 492, 492, 518, 518, 524, 524, 568, 568, 569, 569, 647, 647, 695, 695]}, "dispersion_cm-1": {"(ζ, 0, 0)": {"ζ = 0": [0, 0, 0, 97, 123, 137, 140, 148, 160, 169, 174, 174, 179, 185, 202, 208, 216, 217, 239, 252, 263, 266, 275, 293, 297, 300, 312, 313, 317, 340, 343, 349, 351, 360, 373, 393, 402, 403, 408, 425, 448, 456, 471, 477, 482, 488, 495, 499, 509, 516, 522, 523, 532, 537, 552, 576, 628, 682, 690, 699], "ζ = 1/4*": [71, 76, 105, 112, 123, 126, 129, 140, 148, 150, 160, 183, 186, 197, 197, 199, 218, 225, 232, 246, 257, 267, 268, 283, 291, 295, 308, 316, 317, 327, 350, 355, 357, 365, 382, 383, 398, 404, 415, 418, 433, 448, 465, 474, 477, 484, 484, 491, 502, 517, 521, 536, 536, 550, 553, 581, 650, 685, 694, 701], "ζ = 1/2": [91, 96, 111, 119, 120, 120, 125, 134, 138, 139, 144, 164, 201, 215, 221, 225, 225, 228, 239, 242, 244, 258, 269, 272, 278, 286, 297, 312, 315, 322, 351, 352, 359, 363, 365, 383, 398, 405, 423, 424, 428, 439, 460, 463, 470, 490, 492, 492, 501, 507, 514, 536, 546, 551, 566, 587, 667, 687, 700, 701]}, "(0, ζ, 0)": {"ζ = 0": [0, 0, 0, 98, 123, 137, 140, 148, 160, 167, 174, 174, 179, 180, 194, 202, 216, 220, 244, 261, 263, 265, 267, 275, 294, 312, 313, 315, 327, 340, 340, 349, 356, 359, 373, 388, 402, 405, 414, 419, 425, 456, 471, 477, 481, 495, 495, 499, 509, 515, 522, 529, 530, 552, 555, 574, 628, 687, 690, 699], "ζ = 1/4*": [56, 65, 99, 106, 120, 127, 145, 148, 151, 156, 170, 173, 175, 192, 204, 207, 209, 212, 243, 250, 257, 264, 274, 282, 289, 297, 314, 315, 323, 332, 340, 346, 358, 366, 384, 392, 395, 408, 412, 427, 428, 452, 465, 475, 483, 483, 494, 497, 510, 521, 523, 534, 535, 543, 564, 571, 644, 685, 692, 698], "ζ = 1/2": [95, 95, 103, 103, 130, 130, 139, 139, 162, 162, 168, 168, 170, 170, 220, 220, 226, 226, 238, 238, 254, 254, 258, 258, 297, 297, 316, 316, 321, 321, 341, 341, 363, 363, 387, 387, 409, 409, 423, 423, 441, 441, 460, 460, 484, 484, 494, 494, 515, 515, 528, 528, 555, 555, 559, 559, 673, 673, 695, 695]}, "(0, 0, ζ)": {"ζ = 0": [0, 0, 0, 97, 123, 138, 140, 148, 160, 174, 174, 175, 179, 193, 202, 207, 216, 217, 239, 252, 261, 263, 275, 292, 294, 300, 312, 313, 317, 340, 341, 349, 351, 356, 373, 393, 400, 402, 413, 425, 448, 456, 471, 477, 482, 486, 495, 495, 499, 509, 522, 523, 532, 552, 552, 576, 628, 677, 690, 699], "ζ = 1/4*": [42, 49, 75, 98, 121, 128, 136, 146, 158, 161, 174, 181, 185, 192, 199, 206, 220, 223, 241, 251, 256, 262, 270, 284, 293, 295, 309, 311, 328, 337, 342, 345, 356, 360, 380, 396, 398, 401, 406, 420, 450, 456, 472, 477, 484, 488, 493, 497, 503, 513, 521, 527, 528, 550, 551, 562, 646, 677, 692, 698], "ζ = 1/2": [78, 78, 92, 92, 118, 118, 143, 143, 160, 160, 173, 173, 185, 185, 198, 198, 230, 230, 246, 246, 260, 260, 265, 265, 293, 293, 308, 308, 337, 337, 340, 340, 363, 363, 389, 389, 400, 400, 409, 409, 453, 453, 477, 477, 485, 485, 495, 495, 516, 516, 521, 521, 541, 541, 549, 549, 669, 669, 697, 697]}}, "density_of_states": {"bin_width_cm-1": 40, "percent_of_modes": [0, 1, 7, 9, 7, 8, 8, 7, 8, 6, 7, 6, 9, 7, 3, 0, 3, 4]}, "mean_frequency_cm-1": 346, "mean_frequency_by_element_cm-1": {"Y": 179, "Ni": 228, "Ti": 327, "O": 425}, "debye_temperature_of_the_mean_frequency_K": 664, "widest_gap_cm-1": 37, "branch_groups": [{"branches": 56, "range_cm-1": [0, 591], "kinetic_energy_percent": {"O": 58, "Y": 21, "Ni": 11, "Ti": 10}}, {"branches": 4, "range_cm-1": [628, 701], "kinetic_energy_percent": {"O": 90}}], "zero_point_energy_meV_per_atom": 64.4, "vibrational_free_energy_meV_per_atom": {"50 K": 64, "100 K": 63, "200 K": 55, "298 K": 39, "600 K": -45, "1000 K": -213}, "vibrational_entropy_J_per_K_mol_atoms": {"50 K": 0.9, "100 K": 4.0, "200 K": 11.8, "298 K": 18.7, "600 K": 33.9, "1000 K": 46.1}, "isochoric_heat_capacity_J_per_K_mol_atoms": {"50 K": 2.3, "100 K": 7.3, "200 K": 15.4, "298 K": 19.4, "600 K": 23.3, "1000 K": 24.3}, "isochoric_specific_heat_at_298_K_J_per_g_K": 0.511, "mean_on_site_force_constant_N_per_m": {"Y": 219, "Ni": 201, "Ti": 357, "O": 190}, "rms_displacement_along_one_axis_at_298_K_Å": {"Y": 0.069, "Ni": 0.062, "Ti": 0.062, "O": 0.075}, "rms_displacement_along_one_axis_at_0_K_Å": {"Y": 0.036, "Ni": 0.038, "Ti": 0.038, "O": 0.054}, "rms_displacement_by_axis_at_298_K_Å": {"Y": {"a": 0.071, "b": 0.063, "c": 0.072}, "Ni": {"a": 0.063, "b": 0.062, "c": 0.061}, "Ti": {"a": 0.062, "b": 0.063, "c": 0.062}, "O": {"a": 0.075, "b": 0.073, "c": 0.076}}}, "ground_state": {"method": "r²SCAN+U", "program": "dft", "energy_above_hull_meV_per_atom": 0, "magnetic_order": "antiferromagnetic"}, "notes_on_the_results": {"notes": ["The optical frequencies at Γ are without the shift of the longitudinal modes, which takes none above the highest.", "The zone's boundary is listed only where a wave doubles the cell. The softest mode there has 53% of its kinetic energy on Y, 22% on O, 13% on Ti and 12% on Ni, and moves the atoms mostly along a.", "The forces are those of its calculated antiferromagnetic order at 0 K."]}, "run_times": {"this_property": ["r²SCAN+U single point, 146 runs (spin-polarised): from 25 s (40 atoms, 48 k-points) to 5.7 min (80 atoms, 24 k-points) on 16 vCPUs, summing to 5.8 h.", "PBEsol+U single point, 2 runs (40 atoms, spin-polarised): 21 s (24 k-points) and 34 s (96 k-points) on 16 vCPUs (Intel Xeon).", "PBEsol+U relaxation (40 atoms, 24 k-points, spin-polarised, 6 steps): 22 s on 16 vCPUs (Intel Xeon).", "PBEsol+U single point with band energies, 2 runs (40 atoms, 96 k-points, spin-polarised): 71 s (bands at 56 k-points) and 72 s (bands at 72 k-points) on 16 vCPUs (Intel Xeon).", "PBEsol+U DFPT permittivity and Born charges with their ground state (40 atoms, 24 k-points, further k-points of its own for the field's response, spin-polarised): 2.9 min on 16 vCPUs (Intel Xeon).", "phonopy, phonon spectrum and thermal properties from given force constants (20 atoms): 5 s on 4 vCPUs (AMD EPYC).", "phonopy, phonon density of states from given force constants (20 atoms): 3 s on 4 vCPUs (AMD EPYC).", "phonopy, phonon dispersion from given force constants (20 atoms): 1 s on 4 vCPUs (AMD EPYC).", "Together these used 94 vCPU-hours."]}}